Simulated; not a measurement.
{"formula": "CrO3", "space_group": "P2_1/c", "property": "relaxed structure and formation energy", "method": {"name": "r²SCAN+rVV10", "program": "dft", "known_error": "On crystals of molecules or chains in our tests, it missed measured formation enthalpies by 0.07 eV per atom and volumes by 3% on average. Its competing phases and elements may have used any of our builds. Put on one zero, their energies agreed within 0.13 meV per atom in nine of ten, but about one magnetic run in fifty ended in another state."}, "notes": ["A learned potential took the relaxation's first steps, and DFT finished it. No distortion of lower symmetry was looked for, except any that an order of spins or orbitals brings, so the crystal may be unstable against one.", "The hull is built from a list of measured and predicted phases of these elements, in the same method. Most of those were relaxed by a learned potential and then loosely by DFT, which in a few left the potential's cell as it was.", "In our tests the cohesive energies of 22 transition metals missed by 0.4 eV per atom on average, and a compound carries its elements' errors in proportion.", "A label such as O1 counts that element's sites, in the structure's order.", "The formation energy is relative to antiferromagnetic bcc Cr and O₂ molecules.", "The gap in r²SCAN+rVV10 is typically 20 to 30% too narrow, by our tests."], "values": {"formation_energy_eV_per_atom": -1.623, "energy_above_hull_meV_per_atom": 78, "cohesive_energy_eV_per_atom": 4.7, "band_gap_eV": 1.98, "gap_is_direct": false, "least_direct_gap_eV": 2.0, "density_g_per_cm3": 2.91, "volume_Å3_per_atom": 14.28, "magnetic_order": "none", "dimensions_of_bonding": 1, "is_polar": false, "nearest_neighbours_Å": {"Cr–O": 1.56}, "neighbours": {"Cr": "4 O (2 at 1.56, 1 at 1.75 and 1 at 1.76 Å, the nearest two 110° apart) [CrO₄ tetrahedron, uneven bonds]", "O1": "2 Cr at 1.75 and 1.76 Å (124° apart)", "O2": "1 Cr at 1.56 Å", "O3": "1 Cr at 1.56 Å"}, "shortest_distances_of_other_pairs_Å": {"Cr–Cr": 3.11}, "lowest_mixture_of_other_formulas": [{"formula": "CrO2", "space_group": "P4_2/mnm", "share_of_atoms": 0.75, "formation_energy_eV_per_atom": -2.245, "structure_is_from": "the Materials Project"}, {"formula": "O2", "space_group": "C2/m", "share_of_atoms": 0.25, "formation_energy_eV_per_atom": -0.068, "structure_is_from": "the Materials Project"}], "energy_above_that_mixture_meV_per_atom": 78}, "measured": ["Measured on CrO3 (Ama2): band gap 2.0 eV.", "Measured on CrO3 (Ama2): cohesive energy 1733.6 kJ/mol (298.15 K, atomisation enthalpy at 298 K).", "Measured on CrO3 (Ama2): cohesive energy 1733.6 kJ/mol (standard enthalpy of atomisation at 298 K).", "Measured on CrO3 (Ama2): cohesive energy 4.4919 eV per atom (298 K).", "Measured on CrO3 (Ama2): density 2.8 g/cm³.", "Measured on CrO3 (Ama2): density 2.82 g/cm³ (single crystal, X-ray density, X-ray diffraction).", "Measured on CrO3 (Ama2): formation enthalpy -595 kJ/mol (298 K).", "Measured on CrO3 (orthorhombic, Ama2): formation enthalpy -1.527 eV/atom (298 K).", "Measured on CrO3 (Ama2): formation enthalpy -140 kcal/mol, or -1.52 eV/atom (298 K).", "Measured on CrO3 (Ama2): optical gap 2.0 eV (crystalline).", "Measured on CrO3 (Ama2): optical gap 2.0 eV.", "Measured on CrO3 (Ama2): volume 14.71 Å³/atom (diffraction)."], "structure": {"cell": {"a": 6.289, "b": 4.623, "c": 8.257, "beta": 107.9}, "sites": [["Cr", "4e", 0.1735, 0.0146, 0.2927], ["O", "4e", -0.0034, 0.2426, 0.6502], ["O", "4e", 0.3138, 0.1805, 0.4549], ["O", "4e", 0.3307, 0.6365, 0.7046]], "relaxed_in": "r²SCAN+rVV10", "before_relaxation": {"source": "a calculated one from the Alexandria database", "space_group": "P2_1/c", "cell": {"a": 6.541, "b": 5.101, "c": 9.327, "beta": 106.64}, "sites": [["Cr", "4e", 0.1622, 0.0244, 0.2891], ["O", "4e", 0.0011, 0.2317, 0.6752], ["O", "4e", 0.2928, 0.1463, 0.4454], ["O", "4e", 0.3223, 0.587, 0.7038]]}}, "notes_on_the_results": {"notes": ["Through its 4 O, Cr shares corners with 2 Cr (Cr–O–Cr 124°).", "The strongest bonds, judged by their lengths, form chains, and the shortest contact between those is O–O at 2.78 Å.", "Another structure of this formula, one from the Materials Project in space group Ama2, lies 36 meV per atom below the crystal. That structure has a formation energy of −1.658 eV per atom and 13.7 Å³ per atom, and is listed with 8 atoms in its primitive cell. On its own mesh of k-points, that structure's gap is 2.3 eV in r²SCAN+rVV10.", "No lower state came from starting with parallel or opposed spins.", "The band gap is indirect, from a point near k = (0.27, 0.37, 0.13) to the zone-boundary point k = (0.5, 0, 0). The least direct gap lies at the zone-boundary point k = (0.5, 0, 0). Here k is in the reciprocal axes of the conventional cell."]}, "run_times": {"relaxation_and_ground_state": ["The learned potential PET-OMat, first guess at the structure, which DFT may not use (16 atoms): 31 s on 4 vCPUs (AMD EPYC).", "r²SCAN+rVV10 single point, 7 runs (spin-polarised): from 9 s (16 atoms, 36 k-points) to 13 s (32 atoms, 36 k-points, light settings) on 16 vCPUs (AMD EPYC), summing to 74 s.", "r²SCAN+rVV10 single point (16 atoms, 36 k-points, light settings): 6 s on 4 vCPUs (AMD EPYC).", "r²SCAN+rVV10 relaxation, 3 runs (16 atoms): from 6 s (50 k-points, 2 steps) to 13 s (36 k-points, 11 steps) on 16 vCPUs (AMD EPYC), summing to 29 s.", "r²SCAN+rVV10 single point with band energies, 2 runs (16 atoms, 50 k-points): 5 s (bands at 50 k-points) and 9 s (bands at 110 k-points) on 16 vCPUs (AMD EPYC).", "Together these used 34 vCPU-minutes."]}}